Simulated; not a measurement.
{"formula": "ScMgNiRh", "space_group": "P4mm", "property": "Bader charges", "method": {"name": "r²SCAN, with Bader's analysis of the density", "program": "our DFT code", "known_error": "In our tests on over 100 crystals, our DFT code's and VASP's mean charges of an element differed by 0.01 e in the median, and by about 0.3 e at most, in perchlorates, where our DFT code's match a calculation with all the electrons."}, "notes": ["A Bader charge is not an oxidation state: in a salt it's usually smaller, and in an alloy it also counts how the atoms share the space.", "Our own script averages the atoms' charges, and gives any maximum of the density on a bond between two like atoms of a non-metal or metalloid to those atoms.", "Electrons between the atoms, as in an electride, count as an atom's unless the density has a maximum there."], "structure": {"cell": {"a": 3.161, "c": 6.076}, "sites": [["Sc", "1a", 0, 0, 0], ["Mg", "1a", 0, 0, 0.4948], ["Ni", "1b", 0.5, 0.5, 0.2513], ["Rh", "1b", 0.5, 0.5, 0.7466]], "relaxed_in": "r²SCAN", "starting_structure": "a calculated one from the Alexandria database"}, "values": {"mean_charges_e": {"Sc": 1.52, "Mg": 1.56, "Ni": -1.39, "Rh": -1.69}, "mean_basin_volumes_Å3": {"Sc": 10.2, "Mg": 5.5, "Ni": 21.0, "Rh": 24.1}}, "ground_state": {"method": "r²SCAN", "program": "our DFT code", "energy_above_hull_meV_per_atom": 65, "magnetic_order": "none"}, "run_times": {"this_property": ["Our DFT code, r²SCAN single point with Bader charges (4 atoms, 3,388 k-points): 46 s on 4 vCPUs (Intel Xeon)."]}}